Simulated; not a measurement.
{"property": "core-level binding energies and their shifts (XPS)", "surface": "bare TiN(100)", "species": "Sn(NMe2)4 (tetrakis(dimethylamido)tin), after a reaction on the surface. It is split into C6H18N3Sn (bonded to the surface's Ti) and C2H6N (bonded to the surface's Ti). Within the adsorbate 1 Sn–N bond opened.", "structure_from": "r²SCAN+rVV10 in our DFT code relaxed it, after a search with a learned potential. That search was for the whole adsorbate and met this product on the way, so other products may lie lower, and the barrier to it wasn't calculated. In that functional it lies at -4.68 eV from the clean slab and the free adsorbate.", "series": ["Core levels of the products of the adsorption of the compounds M(NMe2)4 on bare TiN(100), changing the central atom M", "Core levels of the products of the adsorption of Sn(NMe2)4 on the metals, nitrides and oxides that meet in selective deposition, changing the surface"], "slab": "The slab was cut from the bulk crystal, with 4 atomic layers. The lowest 2 are held at the bulk's places. Here its cell has 52 Ti, 56 N, Sn, 8 C and 24 H in all, on 1.16 nm², which makes 0.86 of the added species per nm².", "definition": "A binding energy is the energy that takes one electron out of that atom's core shell, with the other electrons relaxed and the nuclei held, as in the main line of an X-ray photoelectron spectrum (XPS). It counts from the Fermi level. For a shift from a gas, the clean face's work function is added. A shift is this line less the other, so that a positive one is a higher binding energy. Its initial-state part is the change in the depth of the shell's Kohn–Sham level without a hole, and its final-state part is the rest, which is negative where the hole is better screened. Satellites, multiplets and vibrations are left out.", "method": "Plane-wave PAW DFT in VASP 6.6.1, in r²SCAN, RPBE and PBEsol, all on that one structure, with a cutoff of 450 eV, real-space projectors, Gaussian smearing of 0.15 eV, a Γ-centred 3×3 mesh, and the Coulomb kernel cut off across the vacuum. The PAW files are Ti_sv, N_GW, Sn_d, C and H. Each energy is the difference of two self-consistent total energies, with and without the hole (ΔSCF). The hole is spherical and has no spin, and the rest of the core is frozen. The runs have no spin. The electron goes to the Fermi level. Our own classical correction, for a charge and its mirror image with the calculated dipole, takes out the repulsion of the hole's periodic images. Charges are Bader's, from critic2, and count the hole's own. They're only a rough guide to a shift, since a hole makes its atom's basin swell, and the border between two atoms of one element moves easily. So a species' gain of Bader electrons overstates what the hole draws from the slab, most of all where its atom is bonded to the surface. A bond here is a distance within about 0.4 Å of the sum of two covalent radii.", "scale": "The calculation gives only differences, so each functional is made to match one measured line of each element, which no shift depends on: Sn 3d5/2 at 484.9 eV from the Fermi level in white tin (as given by the X-Ray Data Booklet); N 1s at 405.52 eV in NH3 gas (as given by Jana and Herbert, 2023); C 1s at 290.84 eV in CH4 gas (as given by Wang and Chong, 2025); Ti 2p3/2 at 453.8 eV from the Fermi level in titanium (as given by the X-Ray Data Booklet).", "known_errors": "Our lab check was on faces of metals, clean and with atoms or small molecules. r²SCAN missed 19 measured shifts of the substrate's own top atoms by 0.07 eV on average, or 20% of their mean size (RPBE by 0.06 eV and PBEsol by 0.06 eV), and by 0.1 at most, and had the right sign in 15 of the 15 of 0.2 eV or more. It missed 34 binding energies by 0.20 eV on average, or 0.05% (RPBE by 0.26 eV and PBEsol by 0.27 eV), and by 0.7 at most. In a change of those from one species or surface to another it missed by 0.29 eV, or 23% of the changes' mean size. That met our own marks. It had no case like this one, with such a species on this sort of substrate, so these values' errors may be larger. The scale of Sn and Ti is set in a metallic crystal, and carries over to other materials less well. On such scales r²SCAN's binding energies of gases were off from measurements by -0.1 to +0.1 eV for Sn, -1.2 to -0.3 eV for Ti, -1.1 to -0.3 eV for Cr, +0.3 to +0.4 eV for Fe and +0.2 to +0.9 eV for Co (at most 0.3%), and no other element was tested. A distance between such a line and another element's has that error too, and shifts between like compounds should be surer. On the molecules by which we chose the PAW files, r²SCAN's shifts differed on average from those of all-electron PySCF, whose whole core relaxes, by 0.03 eV for Sn (1%; 5 molecules; 0.17 eV in the final-state part alone), 0.04 eV for N (1%; 8 molecules; 0.02 eV in the final-state part alone), 0.05 eV for C (1%; 10 molecules; 0.03 eV in the final-state part alone) and 0.09 eV for Ti (3%; 3 molecules; 0.10 eV in the final-state part alone). In tests on Al, Cu or Ru, a line moved by 0.02 eV on average and 0.07 at most with the holes twice as far apart, at the same coverage (6 holes, in PBEsol); by 0.01 eV on average and 0.02 at most with a finer k-mesh (6 holes, in PBEsol); by 0.04 eV on average and 0.14 at most with a cutoff of 600 eV and exact projectors (6 holes, in r²SCAN). At the top of a tall species the holes' distance moved one by 0.11 eV. No thicker slab of a metal was tested. No shift of a surface species from a free molecule was checked against measurements, and such a one also has the error of the face's vacuum level. The lines are for this coverage, and include the field of the species in the other cells. In three PBEsol tests outside metals, a quarter of the coverage moved a line by 0.14 to 0.37 eV, or 14 to 27% of the species' change to the vacuum level. A line also depends on its structure: bonds 0.02 Å shorter moved one molecule's Hf 4f by 0.22 eV.", "substrate": {"about": "Its own lines are of a hole in a supercell of 128 atoms of the bulk crystal, at the slab's calculated lattice. The scales' crystals have lattices of their own, so even a pure metal's line can differ a little from the one that sets its scale.", "binding_energy_eV": {"Ti 2p3/2": {"r²SCAN": 454.73, "RPBE": 454.75, "PBEsol": 454.76}, "N 1s": {"r²SCAN": 397.22, "RPBE": 397.22, "PBEsol": 397.43}}, "clean_face's_work_function_eV": {"r²SCAN": 2.71, "RPBE": 2.63, "PBEsol": 2.91}, "work_function_with_the_species_in_r²SCAN_eV": 2.99}, "lines": [{"line": "Sn 3d5/2", "atom": "Sn1", "which_is": "Sn in C6H18N3Sn, bonded to 3 N, and to Ti of the surface", "atoms_like_it_with_itself": 1, "bond_lengths_ang": {"N": [2.07, 2.27, 2.27], "surface Ti": [2.82]}, "height_over_the_clean_face's_outermost_heavy_atom_ang": 2.5, "binding_energy_eV": {"r²SCAN": 486.29, "RPBE": 486.14, "PBEsol": 486.03}, "shifts": [{"from": "free Sn(NMe2)4's Sn bonded to 4 N", "eV": {"r²SCAN": -2.48, "RPBE": -2.56, "PBEsol": -2.4}, "initial-state_part_in_r²SCAN_eV": -0.51, "final-state_part_in_r²SCAN_eV": -1.97}], "in_r²SCAN": {"bader_charge_without_and_with_the_hole_e": [1.18, 1.36], "species'_gain_of_bader_electrons_with_the_hole": 0.67, "correction_for_the_hole's_images_already_included_eV": -0.03}}, {"line": "N 1s", "atom": "N2", "which_is": "N in C2H6N, bonded to 2 C, and to Ti of the surface", "atoms_like_it_with_itself": 1, "bond_lengths_ang": {"C": [1.44, 1.44], "surface Ti": [2.0]}, "height_over_the_clean_face's_outermost_heavy_atom_ang": 2.1, "binding_energy_eV": {"r²SCAN": 397.82, "RPBE": 397.77, "PBEsol": 397.89}, "shifts": [{"from": "the substrate's own line", "eV": {"r²SCAN": 0.6, "RPBE": 0.55, "PBEsol": 0.45}, "initial-state_part_in_r²SCAN_eV": -0.41, "final-state_part_in_r²SCAN_eV": 1.01}, {"from": "free Sn(NMe2)4's N bonded to 2 C and Sn", "eV": {"r²SCAN": -2.85, "RPBE": -2.92, "PBEsol": -2.76}, "initial-state_part_in_r²SCAN_eV": -0.81, "final-state_part_in_r²SCAN_eV": -2.04}], "in_r²SCAN": {"bader_charge_without_and_with_the_hole_e": [-1.23, -1.19], "species'_gain_of_bader_electrons_with_the_hole": 0.54, "correction_for_the_hole's_images_already_included_eV": -0.03}}, {"line": "C 1s", "atom": "C3", "which_is": "C in C2H6N, bonded to 3 H and N", "atoms_like_it_with_itself": 2, "bond_lengths_ang": {"H": [1.09, 1.1, 1.12], "N": [1.44]}, "height_over_the_clean_face's_outermost_heavy_atom_ang": 2.7, "binding_energy_eV": {"r²SCAN": 285.96, "RPBE": 285.88, "PBEsol": 285.8}, "shifts": [{"from": "free Sn(NMe2)4's C bonded to 3 H and N", "eV": {"r²SCAN": -2.29, "RPBE": -2.38, "PBEsol": -2.24}, "initial-state_part_in_r²SCAN_eV": -0.31, "final-state_part_in_r²SCAN_eV": -1.98}], "in_r²SCAN": {"bader_charge_without_and_with_the_hole_e": [0.38, -0.77], "species'_gain_of_bader_electrons_with_the_hole": 0.51, "range_of_the_like_atoms'_initial-state_shifts_from_this_one_eV": [0.0, 0.07], "correction_for_the_hole's_images_already_included_eV": -0.04}}, {"line": "N 1s", "atom": "N4", "which_is": "N in C6H18N3Sn, bonded to 2 C and Sn, and to Ti of the surface", "atoms_like_it_with_itself": 2, "bond_lengths_ang": {"C": [1.46, 1.47], "Sn": [2.27], "surface Ti": [2.25]}, "height_over_the_clean_face's_outermost_heavy_atom_ang": 2.2, "doubt": "With a hole in every cell the work function is under 2 eV, so the species probably draws too many electrons. In one such test, putting the holes twice as far apart cut those by 30%, and the line by 0.11 eV.", "binding_energy_eV": {"r²SCAN": 398.85, "RPBE": 398.78, "PBEsol": 398.88}, "shifts": [{"from": "the substrate's own line", "eV": {"r²SCAN": 1.64, "RPBE": 1.57, "PBEsol": 1.45}, "initial-state_part_in_r²SCAN_eV": 0.47, "final-state_part_in_r²SCAN_eV": 1.17}, {"from": "free Sn(NMe2)4's N bonded to 2 C and Sn", "eV": {"r²SCAN": -1.82, "RPBE": -1.91, "PBEsol": -1.76}, "initial-state_part_in_r²SCAN_eV": 0.07, "final-state_part_in_r²SCAN_eV": -1.89}], "in_r²SCAN": {"bader_charge_without_and_with_the_hole_e": [-1.24, -1.19], "species'_gain_of_bader_electrons_with_the_hole": 0.5, "correction_for_the_hole's_images_already_included_eV": -0.04}}, {"line": "N 1s", "atom": "N5", "which_is": "N in C6H18N3Sn, bonded to 2 C and Sn", "atoms_like_it_with_itself": 1, "bond_lengths_ang": {"C": [1.44, 1.45], "Sn": [2.07]}, "height_over_the_clean_face's_outermost_heavy_atom_ang": 4.6, "doubt": "With a hole in every cell the work function is under 2 eV, so the species probably draws too many electrons. In one such test, putting the holes twice as far apart cut those by 30%, and the line by 0.11 eV. The hole draws much of an electron from the slab, although it lies over 4 Å above the surface. That state may be weak in a spectrum, whose main line would then lie higher.", "binding_energy_eV": {"r²SCAN": 398.53, "RPBE": 398.51, "PBEsol": 398.57}, "shifts": [{"from": "the substrate's own line", "eV": {"r²SCAN": 1.31, "RPBE": 1.29, "PBEsol": 1.14}, "initial-state_part_in_r²SCAN_eV": -0.32, "final-state_part_in_r²SCAN_eV": 1.63}, {"from": "free Sn(NMe2)4's N bonded to 2 C and Sn", "eV": {"r²SCAN": -2.14, "RPBE": -2.18, "PBEsol": -2.07}, "initial-state_part_in_r²SCAN_eV": -0.72, "final-state_part_in_r²SCAN_eV": -1.42}], "in_r²SCAN": {"bader_charge_without_and_with_the_hole_e": [-1.3, -1.19], "species'_gain_of_bader_electrons_with_the_hole": 0.57, "correction_for_the_hole's_images_already_included_eV": -0.2}}, {"line": "C 1s", "atom": "C6", "which_is": "C in C6H18N3Sn, bonded to 3 H and N", "atoms_like_it_with_itself": 6, "bond_lengths_ang": {"H": [1.1, 1.1, 1.1], "N": [1.47]}, "height_over_the_clean_face's_outermost_heavy_atom_ang": 2.9, "doubt": "With a hole in every cell the work function is under 2 eV, so the species probably draws too many electrons. In one such test, putting the holes twice as far apart cut those by 30%, and the line by 0.11 eV.", "binding_energy_eV": {"r²SCAN": 286.21, "RPBE": 286.12, "PBEsol": 286.02}, "shifts": [{"from": "free Sn(NMe2)4's C bonded to 3 H and N", "eV": {"r²SCAN": -2.05, "RPBE": -2.13, "PBEsol": -2.02}, "initial-state_part_in_r²SCAN_eV": -0.2, "final-state_part_in_r²SCAN_eV": -1.85}], "in_r²SCAN": {"bader_charge_without_and_with_the_hole_e": [0.29, -0.84], "species'_gain_of_bader_electrons_with_the_hole": 0.48, "range_of_the_like_atoms'_initial-state_shifts_from_this_one_eV": [-0.23, 0.18], "correction_for_the_hole's_images_already_included_eV": -0.05}}, {"line": "Ti 2p3/2", "atom": "Ti7", "which_is": "surface Ti bonded to 5 N, and to N of the species", "atoms_like_it_with_itself": 3, "bond_lengths_ang": {"N": [2.1, 2.11, 2.12, 2.13, 2.14], "species N": [2.25]}, "height_over_the_clean_face's_outermost_heavy_atom_ang": 0.0, "binding_energy_eV": {"r²SCAN": 455.07, "RPBE": 455.03, "PBEsol": 455.02}, "shifts": [{"from": "the substrate's own line", "eV": {"r²SCAN": 0.34, "RPBE": 0.28, "PBEsol": 0.27}, "initial-state_part_in_r²SCAN_eV": 0.45, "final-state_part_in_r²SCAN_eV": -0.11}], "in_r²SCAN": {"bader_charge_without_and_with_the_hole_e": [1.92, 1.54], "range_of_the_like_atoms'_initial-state_shifts_from_this_one_eV": [-0.03, 0.02], "correction_for_the_hole's_images_already_included_eV": 0.0}}, {"line": "Ti 2p3/2", "atom": "Ti8", "which_is": "surface Ti bonded to 5 N, and to Sn of the species", "atoms_like_it_with_itself": 1, "bond_lengths_ang": {"N": [2.05, 2.08, 2.12, 2.13, 2.17], "species Sn": [2.82]}, "height_over_the_clean_face's_outermost_heavy_atom_ang": -0.1, "binding_energy_eV": {"r²SCAN": 454.7, "RPBE": 454.69, "PBEsol": 454.69}, "shifts": [{"from": "the substrate's own line", "eV": {"r²SCAN": -0.03, "RPBE": -0.06, "PBEsol": -0.07}, "initial-state_part_in_r²SCAN_eV": -0.05, "final-state_part_in_r²SCAN_eV": 0.02}], "in_r²SCAN": {"bader_charge_without_and_with_the_hole_e": [1.77, 1.39], "correction_for_the_hole's_images_already_included_eV": 0.0}}], "agreement_of_the_functionals": {"shifts_whose_sign_they_agree_on": 10, "shifts_whose_sign_they_disagree_on": 0, "other_shifts_within_0.1_eV_of_zero_in_one_or_more": 1, "their_mean_span": "0.13 eV, or 8% of the shifts' mean size"}, "clean_face's_top_atoms'_binding_energies_in_r²SCAN_eV": ["N bonded to 5 Ti, 0.0 Å deep: 396.83", "Ti bonded to 5 N, 0.2 Å deep: 454.80", "N bonded to 6 Ti, 2.2 Å deep: 397.44", "Ti bonded to 6 N, 2.2 Å deep: 454.55"], "structure": {"about": "In Å, with z along the outward normal. The atoms with lines are numbered, and the rest of the species and the slab's nearest atoms follow.", "cell_ang": [[10.77, 0.0, 0.0], [0.0, 10.77, 0.0], [0.0, 0.0, 23.0]], "atoms": ["Sn1 0.00 0.00 0.00", "N2 -3.64 1.45 -0.42", "C3 -4.08 0.21 0.16", "N4 1.56 -1.61 -0.30", "N5 0.02 -0.09 2.07", "C6 -0.25 2.91 0.32", "Ti7 0.82 2.31 -2.54", "Ti8 -0.90 -0.18 -2.66", "C -1.27 -0.18 2.72", "C 1.02 0.44 2.96", "H -1.66 0.79 3.05", "H -1.22 -0.83 3.60", "H -2.01 -0.62 2.04", "H 1.99 0.50 2.48", "H 1.12 -0.19 3.86", "H 0.77 1.46 3.33", "N 0.81 2.10 -0.30", "C 2.07 2.47 0.34", "H -1.23 2.61 -0.07", "H -0.09 3.98 0.12", "H -0.27 2.78 1.42", "H 2.36 3.50 0.08", "H 2.01 2.41 1.43", "H 2.89 1.82 0.00", "C -4.29 2.55 0.23", "H -5.13 -0.05 -0.14", "H -3.43 -0.62 -0.13", "H -4.10 0.26 1.26", "H -5.38 2.61 -0.02", "H -3.84 3.50 -0.05", "H -4.25 2.46 1.33", "C 2.84 -1.36 0.36", "C 0.97 -2.80 0.33", "H 2.73 -1.29 1.45", "H 3.29 -0.43 0.00", "H 3.57 -2.16 0.15", "H -0.02 -2.99 -0.09", "H 0.85 -2.66 1.42", "H 1.60 -3.68 0.16", "Ti -3.35 1.49 -2.40", "N -0.86 -0.17 -4.71", "N -2.94 -0.59 -2.59", "N 2.89 2.73 -2.58", "N 1.23 0.24 -2.61", "N -0.45 -2.26 -2.59", "N 0.39 4.39 -2.56", "N 0.80 2.31 -4.68", "N -1.27 1.91 -2.60", "Ti 1.64 -1.83 -2.54", "N -3.75 3.56 -2.58", "N 5.34 1.07 -2.62", "Ti -4.99 -1.00 -2.71", "N 2.05 6.87 -2.56", "Ti 4.94 3.15 -2.71", "N -7.06 -1.41 -2.58", "Ti -2.92 -0.55 -4.71", "Ti -0.42 -2.23 -4.70", "Ti -1.27 1.89 -4.69", "Ti -0.02 -4.31 -2.71", "Ti 3.29 0.66 -2.72", "Ti 1.19 0.24 -4.70", "Ti -2.52 -2.67 -2.71", "Ti 2.46 4.80 -2.71"]}, "run_times": ["the ground state of a slab in VASP, in PBEsol and then RPBE and then r²SCAN (141 atoms): 5,521 s on 16 vCPUs (AMD EPYC).", "a core hole of a slab in VASP, in PBEsol and then RPBE and then r²SCAN, 8 runs (141 atoms): 2,174 to 5,025 s each on 16 vCPUs (AMD EPYC, Intel Xeon)."]}